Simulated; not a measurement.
{"formula": "Sr6AlRu2O12", "space_group": "C2/m", "property": "magnetic moments under pressure", "method": {"name": "r²SCAN, from cells of slightly less and more volume with the shape and atoms relaxed, at 0 K", "program": "dft", "known_error": "In our tests of r²SCAN on three strongly magnetic metals, the net moment's fall with pressure was within 12% of the measured one in two of them, but three times too small in YFe₂, and in 29 crystals whose d ln m/d ln V was 1 or more, another meta-GGA found no magnetic order in half, and typically differed by a factor of two in the rest."}, "notes": ["The remaining notes are on the crystal's structure and ground state.", "Without a U, r²SCAN can turn an insulating oxide or halide with moments into a metal.", "r²SCAN can give a metal moments that are too large, or that the real one lacks, and can choose the wrong order."], "caution": "Some of these results are doubtful; see the notes after them.", "values": {"log_moment_slope_with_log_volume": 0.11, "hydrostatic_bulk_modulus_GPa": 135}, "structure": {"cell": {"a": 16.469, "b": 5.469, "c": 6.824, "beta": 113.68}, "sites": [["Sr", "4i", 0.1144, 0, 0.7065], ["Sr", "4i", 0.2106, 0, 0.2863], ["Sr", "4i", 0.4521, 0, 0.7139], ["Al", "2a", 0, 0, 0], ["Ru", "4i", 0.3353, 0, 0.0003], ["O", "4e", 0.25, 0.25, 0], ["O", "4i", 0.0519, 0, 0.3106], ["O", "4i", 0.2807, 0, 0.681], ["O", "4i", 0.3868, 0, 0.3183], ["O", "8j", 0.0816, 0.2475, -0.0004]], "relaxed_in": "r²SCAN", "starting_structure": "a guess, made by putting other elements into another crystal's structure, and relaxing or resizing it with learned potentials"}, "ground_state": {"method": "r²SCAN", "program": "dft", "energy_above_hull_meV_per_atom": 1, "magnetic_order": "antiferromagnetic", "kind_of_order_is_decided_in_this_method": false}, "notes_on_the_results": {"notes": ["With 2% less and more volume (steps of 0.02 in ln V), and the shape and atoms relaxed, in the same magnetic order, the pressure changes by +2.86 and −2.55 GPa, which is a bulk modulus of 135 GPa. Each 1% of volume changes a by 0.36%, b by 0.34% and c by 0.31%, and the angles too.", "The integral of the spin density's size, which is 0.24 μB per atom, changes by −0.22% when squeezed and by +0.24% when stretched, so d ln m/d ln V is 0.11.", "Its elastic constants didn't settle whether the structure is mechanically stable, and these results are for it with its symmetry kept.", "The remaining notes are on the crystal's structure and ground state.", "The magnetic order is undecided, since the lowest states are too close to rank with confidence.", "The ground state leaves out spin–orbit coupling, which is strong on Ru, and can change or remove the moments, and with them the order and any gap."]}, "run_times": {"this_property": ["r²SCAN relaxation in a fixed cell, 9 runs (42 atoms, 168 k-points, spin-polarised): from 83 s (2 steps) to 3.0 min (4 steps) on 16 vCPUs (AMD EPYC), summing to 20 min."]}}